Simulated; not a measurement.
{"formula": "Y2GaGe", "space_group": "Amm2", "property": "orbital make-up of the electronic states", "method": {"name": "r²SCAN, with Löwdin's projections of the states", "program": "our DFT code", "known_error": "In our tests on 61 crystals, our DFT code and VASP agreed within 0.05 eV on a centre and 1 point on a share nine times in ten, but another choice of orbitals often changes a share by 10 to 60% of itself, and typically moves a centre by 0.1 eV, or by 0.3 for an early metal's d and 0.7 for a metal's p."}, "notes": ["Our DFT code projects the states on free atoms' orbitals, made orthogonal by Löwdin's method, and our own script averages over energy, so counts and shares are approximate.", "A shell's centre is the mean energy of the middle 80% of its filled states, over all its element's atoms, and its marks are the means around their 10% and 90% points. Its count includes its share of the bonds, so a formally empty shell has one too.", "Energies are from the Fermi level, and states are counted down to −17 eV. A shell may have gaps between its marks, so its centre is a mean and needn't be a level. Weight in a distant band can pull a mark far out, and the centre too.", "Densities of states are of both spins, and are converged to about 5%, except beside narrow peaks and in dips. Those at the Fermi level are averaged over about 0.1 eV, so beside a steep edge they take in its tail.", "The rest of the states lies in shells that aren't named, such as most elements' outer s, or in no orbital, as between the atoms. Most metals' empty p shells aren't projected on, so their neighbours' counts and shares take in part of that weight.", "The d shell of Y is wide enough to take in part of the neighbours' states, so its weight in the filled states and at the Fermi level can be too high."], "caution": "The crystal's structure or ground state is in some doubt; see the notes after the results.", "structure": {"cell": {"a": 3.985, "b": 4.312, "c": 10.806}, "sites": [["Y", "2a", 0, 0, 0], ["Y", "2b", 0.5, 0, 0.281], ["Ga", "2a", 0, 0, 0.7183], ["Ge", "2b", 0.5, 0, 0.5639]], "relaxed_in": "r²SCAN", "starting_structure": "a calculated one from the Open Quantum Materials Database"}, "values": {"filled_shells": {"Y 4d": {"electrons_per_atom": 2.0, "centre_eV": -1.84, "lower_mark_eV": -6.4, "upper_mark_eV": -0.3}, "Ga 4s": {"electrons_per_atom": 1.1, "centre_eV": -6.35, "lower_mark_eV": -9.6, "upper_mark_eV": -3.1}, "Ga 4p": {"electrons_per_atom": 2.3, "centre_eV": -2.22, "lower_mark_eV": -6.8, "upper_mark_eV": -0.7}, "Ge 4s": {"electrons_per_atom": 1.3, "centre_eV": -8.66, "lower_mark_eV": -9.9, "upper_mark_eV": -5.1}, "Ge 4p": {"electrons_per_atom": 3.0, "centre_eV": -2.53, "lower_mark_eV": -5.5, "upper_mark_eV": -1.2}}, "states_at_the_fermi_level_per_eV_per_atom": 0.35, "mean_states_per_eV_per_atom_in_ranges_from_the_fermi_level": {"−1.5 to 0 eV": 0.6, "−0.3 to 0 eV": 0.54, "0 to 0.3 eV": 0.38, "0 to 1.5 eV": 0.48}, "shares_at_the_fermi_level_percent": {"Y 4d": 74, "Ga 4p": 14, "Ge 4p": 7, "Ga 4s": 1, "the rest": 4}, "states_at_the_fermi_level_per_eV_per_atom_of_its_element": {"Y 4d": 0.51, "Ga 4s": 0.009, "Ga 4p": 0.19, "Ge 4s": 0.004, "Ge 4p": 0.1}}, "ground_state": {"method": "r²SCAN", "program": "our DFT code", "energy_above_hull_meV_per_atom": 0, "magnetic_order": "antiferromagnetic"}, "notes_on_the_results": {"notes": ["Within 1.5 eV of the Fermi level the density of states, per eV and atom and averaged over about 0.1 eV, is highest (0.97) at −1.40 eV. It stays above half of that from −2.63 to −1.07 eV, which reaches beyond those 1.5 eV. Within 1.5 eV of the Fermi level it is lowest (0.31) at +0.05 eV.", "The remaining notes are on the crystal's structure and ground state.", "Only some starts reach its moments, and DFT often gives such a metal moments that the real one lacks, so this one's may not be real."]}, "run_times": {"this_property": ["Our DFT code, r²SCAN single point with density of states (8 atoms, 288 k-points, 1,530-point k-mesh for the density of states, spin-polarised): 48 s on 16 vCPUs (AMD EPYC)."]}}